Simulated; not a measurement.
{"about": "The threshold displacement energy is the least kinetic energy that one atom of a crystal has to be given for a defect to be left behind. It decides which ions and electrons damage the crystal in plasma etching, ion implantation and electron microscopy, and it depends strongly on the direction of the kick.", "case": "Sb, bonded to 4 Ga, in GaSb (zinc blende structure), kicked in one direction (about 3° off [1 1 0], 33° from pointing at a bonded neighbour)", "series": ["Displacing Sb, bonded to 4 Ga, in GaSb (zinc blende structure), as the kick's direction (indexed in cubic axes) changes", "Displacing an atom X, bonded to 4 A, in crystals AX of the zinc blende structure, with the kick's direction fixed (about 3° off [1 1 0], 33° from pointing at a bonded neighbour), as the crystal changes"], "method": "Born–Oppenheimer molecular dynamics in r²SCAN, in VASP (plane waves to 300 eV, the PAW files Ga, Sb, one mean-value k-point, no spin, and Gaussian smearing of 0.1 eV), in a cell of 144 atoms at the lattice constants of r²SCAN. One atom of the relaxed crystal is given the kick, and our own velocity Verlet integrator moves the atoms on VASP's forces. Friction on the half of the atoms that lie farthest from the kick stands in for the rest of the crystal. A trajectory ends once every atom is back on a site of its own element, though not necessarily its first one, or once the damage has stopped changing. What is left is then relaxed, and counts as damage if an atom is still out of place and the cell lies over 0.5 eV above the perfect one. The kick is raised in strides of 20%, or more while no atom gets far, and the first stride that leaves damage is halved. Where an atom first went over 1.8 bonds and came back, at under two thirds of the threshold, the kicks 9.5% on either side are tried too.", "limits": "The nuclei are classical and start at rest, with no thermal or zero-point motion, which would blur the threshold. The electrons stay in their lowest state without spin, so excited states and doping play no part. The cell as a whole is neutral, though a vacancy and an interstitial in it can take opposite charges. Damage counts as lasting if it's still there at the end, however small the barrier to its healing, so much of it may not survive at room temperature. A stronger kick doesn't always leave more damage, and a narrow window of damage can be missed between the kicks that were tried, or below them.", "tests_of_the_method": "The cell's size, the friction and the rules for ending a trajectory were tested without DFT, on 180 thresholds in eight classical models of Si, diamond, SiC, GaN, CdTe, quartz and MgO, against longer runs in cells of about 4,000 atoms with no friction, and with the damage relaxed in both. Of the thresholds for any damage, 60% were the same and 86% within 20%, but 8% differed by over a factor of 1.5, and those for a vacancy and an interstitial did about as well. In the same models a search in steps of 9.5% found a lower window of damage in a tenth of the cases, a median 30% lower. The PAW files' errors at short range are from two free atoms' energy in r²SCAN, in VASP at 400 eV, less that with all electrons, in PySCF. Of 24 relaxed vacancy–interstitial pairs that were drawn at random (in Al2O3, AlN, GaAs, Ge, MgO, Si3N4, SiC, SiGe, SiO2), and run for 0.5 ps at about 250 K, 24 lasted. ", "lab_check": "In tetrahedral semiconductors this method passed its check against measurements. It sets r²SCAN's least threshold for a vacancy and an interstitial, over 10 to 16 directions, against one study's least threshold for each atom, as measured by irradiation with electrons: Si in Si, 10.4 against 12.9 eV (−19%, Loferski and Rappaport, Phys. Rev. 111, 432 (1958)); Ge in Ge, 9.52 against 14.5 eV (−34%, Loferski and Rappaport, Phys. Rev. 111, 432 (1958)); C in diamond, 31.1 against 35 eV (−11%, Phys. Rev. B 14, 3690 (1976)); C in SiC (3C), 18 against 21 eV (−14%, Limoge, C. R. Physique 9, 370 (2008)); As in GaAs, 10.4 against 10 eV (+4%, Barry et al., IEEE Trans. Nucl. Sci. 37, 1726 (1990)); P in InP, 10.4 against 8 eV (+30%, Massarani and Bourgoin, Phys. Rev. B 34, 2470 (1986)); Ga in GaN, 23.7 against 19 eV (+25%, IEEE Trans. Nucl. Sci. (2002)). The median error is 19%, against a pass mark of 25%. Of the 13 pairs whose measured values differ by a factor of 1.5 or more, 11 are in the right order, against a mark of 80%, and the error in their log ratios is 32% of those ratios' size, against a mark of 50%. Our rule for an empty site was changed after InP's first results had been seen. That is 7 of the 14 atoms that were planned, and the rest were left out for their cost and their little use in chips. Indium in InP wasn't among them, as its two measurements disagree (3 to 4 eV, and 6.7), but our 10.4 eV is at least 55% over both, and with 6.7 the pairs' order would just miss its mark. Our damage may be among any element and has to last only a picosecond or less, whereas a measurement is put down to one element, and sees only defects that last far longer.", "crystal_in_r²SCAN": {"name": "GaSb (zinc blende structure)", "axes_in_which_directions_are_indexed_Å": {"a": [6.133, 0.0, 0.0], "b": [0.0, 6.133, 0.0], "c": [0.0, 0.0, 6.133]}, "volume_per_atom_Å³": 28.84, "masses_Da": {"Ga": 69.72, "Sb": 121.76}, "shortest_distance_between_the_supercell's_images_Å": 17.9, "the_struck_atom's_bonds_Å": {"Ga": [2.66, 2.66, 2.66, 2.66]}, "the_struck_atom's_Bader_charge": -0.31, "mean_Bader_charges": {"Ga": 0.31, "Sb": -0.31}}, "direction": {"name": "about 3° off [1 1 0], 33° from pointing at a bonded neighbour", "unit_vector": [0.73, 0.683, -0.04], "atoms_near_its_line": [{"element": "Ga", "ahead_Å": 2.23, "aside_Å": 1.45}, {"element": "Sb", "ahead_Å": 4.33, "aside_Å": 0.23}, {"element": "Ga", "ahead_Å": 4.34, "aside_Å": 2.65}]}, "threshold_displacement_energy_in_r²SCAN": {"for_any_lasting_damage": {"eV": 15.0, "between_eV": [14.3, 15.7]}, "for_a_vacancy_and_an_interstitial": {"eV": 15.0, "between_eV": [14.3, 15.7]}, "about": "Each is the middle of the two kicks that it lies between. The second needs an empty site: one that is left over when as many sites as possible are each given an atom of their own, within 0.8 of their shortest bond, or 0.65 for an atom of another element that has a nearer site. The second is usually sought up to three times the first, or 153 eV. The first also counts switched bonds and swapped atoms, if they cost over 0.5 eV. Either counts damage among any of the crystal's elements, and not only the struck one."}, "kicks_tried_in_r²SCAN": [{"kick_eV": 6.91, "outcome": "no damage: the crystal healed", "farthest_move_of_the_struck_atom_Å": 1.85, "most_kinetic_energy_of_another_atom_eV": 2.2, "fs": 347, "steps": 61, "drift_in_energy_as_percent_of_the_kick": 0.2}, {"kick_eV": 8.29, "outcome": "no damage: the crystal healed", "farthest_move_of_the_struck_atom_Å": 2.14, "most_kinetic_energy_of_another_atom_eV": 2.4, "fs": 385, "steps": 66, "drift_in_energy_as_percent_of_the_kick": 0.1}, {"kick_eV": 9.95, "outcome": "no damage: the crystal healed", "farthest_move_of_the_struck_atom_Å": 2.4, "most_kinetic_energy_of_another_atom_eV": 2.9, "fs": 477, "steps": 81, "drift_in_energy_as_percent_of_the_kick": 0.4}, {"kick_eV": 11.9, "outcome": "no damage: the crystal healed", "farthest_move_of_the_struck_atom_Å": 2.64, "most_kinetic_energy_of_another_atom_eV": 3.3, "fs": 538, "steps": 90, "drift_in_energy_as_percent_of_the_kick": -0.1}, {"kick_eV": 14.3, "outcome": "no damage: the crystal healed", "farthest_move_of_the_struck_atom_Å": 2.91, "most_kinetic_energy_of_another_atom_eV": 3.9, "fs": 927, "steps": 147, "drift_in_energy_as_percent_of_the_kick": -0.2}, {"kick_eV": 15.7, "outcome": "damage (empty sites: 1 Ga; atoms between sites or sharing one: 1 Ga)", "farthest_move_of_the_struck_atom_Å": 3.09, "most_kinetic_energy_of_another_atom_eV": 4.2, "stored_energy_eV": 3.77, "fs": 1825, "steps": 265, "drift_in_energy_as_percent_of_the_kick": -0.4}, {"kick_eV": 17.2, "outcome": "damage (empty sites: 1 Ga; atoms between sites or sharing one: 1 Ga)", "farthest_move_of_the_struck_atom_Å": 3.29, "most_kinetic_energy_of_another_atom_eV": 4.5, "stored_energy_eV": 3.77, "fs": 1514, "steps": 229, "drift_in_energy_as_percent_of_the_kick": -0.3}], "course_of_the_weakest_damaging_kick_in_r²SCAN": {"kick_eV": 15.7, "columns": ["fs", "the struck atom's distance from its site, Å", "its kinetic energy, eV", "the cell's potential energy, eV"], "rows": [[7.47, 0.37, 15.01, 0.68], [12.12, 0.59, 13.84, 1.8], [17.0, 0.81, 12.09, 3.31], [25.07, 1.14, 9.15, 4.88], [34.29, 1.46, 7.51, 4.37], [50.88, 1.96, 5.52, 5.9], [76.39, 2.49, 2.42, 7.97], [117.43, 2.89, 0.89, 10.44], [174.83, 3.08, 0.02, 12.18], [257.33, 2.96, 0.07, 12.68], [384.83, 1.86, 1.06, 9.63], [579.79, 1.28, 0.44, 8.56], [864.79, 0.24, 0.26, 6.84], [1292.29, 0.59, 0.09, 6.49]], "highest_potential_energy": {"eV": 12.93, "as_percent_of_the_kick": 82, "fs": 227.3, "the_struck_atom's_distance_from_its_site_Å": 3.04}, "most_kinetic_energy_of_another_atom": {"element": "Ga", "eV": 4.18, "fs": 40.9}, "closest_approaches_Å": {"Ga–Ga": 2.38, "Ga–Sb": 2.02, "Sb–Sb": 2.39}, "error_of_the_PAW_files_for_two_free_atoms_that_close_as_percent_of_the_kick": {"Ga–Sb": -0.5, "Sb–Sb": 0.0}}, "what_it_leaves_in_r²SCAN": {"kick_eV": 15.7, "the_struck_atom_ends": "on its own site, 0.3 Å from its start", "empty_sites": [{"element": "Ga", "from_the_struck_atom's_site_Å": 2.66}], "atoms_out_of_place": 1, "those_atoms": [{"atom": "another Ga (number 44)", "moved_Å": 2.52, "nearest_site": "Ga", "from_that_site_Å": 2.52, "from_the_nearest_empty_site_or_its_periodic_image_Å": 6.55, "neighbours_Å": [["Ga", 2.8], ["Ga", 2.81], ["Ga", 2.81], ["Ga", 2.82], ["Sb", 3.04], ["Sb", 3.05], ["Sb", 3.05], ["Sb", 3.17]]}], "atoms_that_took_a_like_atom's_site": 1, "stored_energy_eV": 3.77, "stored_as_percent_of_the_kick": 24}, "energies_by_method": {"about": "Single points in VASP, without spin, on the r²SCAN structures from the kick of 15.7 eV, each less the perfect cell's energy in the same method. They show how far the methods agree on the energies behind the threshold, and aren't thresholds themselves.", "potential_energy_of_its_highest_frame": {"r²SCAN": {"eV": 12.93}, "PBEsol": {"eV": 10.68, "percent_over_r²SCAN": -17.4}, "RPBE": {"eV": 10.89, "percent_over_r²SCAN": -15.8}, "HSE06": {"eV": 13.81, "percent_over_r²SCAN": 6.9}, "with_other_settings": {"r²SCAN on four k-points": {"eV": 12.82, "percent_over_r²SCAN": -0.8}}, "the_methods_agree_on_its_sign": true}, "energy_stored_in_the_relaxed_damage": {"r²SCAN": {"eV": 3.77}, "PBEsol": {"eV": 2.85, "percent_over_r²SCAN": -24.5}, "RPBE": {"eV": 2.81, "percent_over_r²SCAN": -25.5}, "HSE06": {"eV": 4.35, "percent_over_r²SCAN": 15.4}, "with_other_settings": {"r²SCAN on four k-points": {"eV": 3.71, "percent_over_r²SCAN": -1.6}}, "the_methods_agree_on_its_sign": true}, "spin": "In r²SCAN, a start from parallel moments on the atoms around the damage finds no lower state with spin."}, "projectiles_from_r²SCAN's_threshold_for_any_damage": {"about": "The least energy with which each could hand a free atom of this element 15.0 eV, in one head-on collision. These aren't a real ion's thresholds: it loses energy on its way in and pushes on several atoms at once, but in a compound can hand on more by way of another element's atom.", "ions_eV": {"H": 461.0, "He": 122.0, "B": 50.1, "F": 32.1, "Ar": 20.2, "As": 15.9, "Xe": 15.0}, "electron_keV": 543.0}, "structures": {"about": "Lengths are in Å, positions are Cartesian, and atoms are counted from 0.", "primitive_cell": {"symbols": ["Ga", "Sb"], "cell": [[0.0, 3.0667, 3.0667], [3.0667, 0.0, 3.0667], [3.0667, 3.0667, 0.0]], "positions": [[3.0667, 0.0, 3.0667], [1.5333, 1.5333, 1.5333]]}, "struck_atom_of_the_primitive_cell": 1, "supercell_in_primitive_vectors": [[-5, 2, 2], [-2, 5, -1], [2, 1, -5]], "struck_atom_of_the_supercell": {"number": 1, "starts_at": [16.867, -10.733, -1.533]}, "supercell_after_the_kick_of_15.7_eV": {"symbols": ["Ga", "Sb", "Ga", "Sb", "Ga", "Sb", "Ga", "Sb", "Ga", "Sb", "Ga", "Sb", "Ga", "Sb", "Ga", "Sb", "Ga", "Sb", "Ga", "Sb", "Ga", "Sb", "Ga", "Sb", "Ga", "Sb", "Ga", "Sb", "Ga", "Sb", "Ga", "Sb", "Ga", "Sb", "Ga", "Sb", "Ga", "Sb", "Ga", "Sb", "Ga", "Sb", "Ga", "Sb", "Ga", "Sb", "Ga", "Sb", "Ga", "Sb", "Ga", "Sb", "Ga", "Sb", "Ga", "Sb", "Ga", "Sb", "Ga", "Sb", "Ga", "Sb", "Ga", "Sb", "Ga", "Sb", "Ga", "Sb", "Ga", "Sb", "Ga", "Sb", "Ga", "Sb", "Ga", "Sb", "Ga", "Sb", "Ga", "Sb", "Ga", "Sb", "Ga", "Sb", "Ga", "Sb", "Ga", "Sb", "Ga", "Sb", "Ga", "Sb", "Ga", "Sb", "Ga", "Sb", "Ga", "Sb", "Ga", "Sb", "Ga", "Sb", "Ga", "Sb", "Ga", "Sb", "Ga", "Sb", "Ga", "Sb", "Ga", "Sb", "Ga", "Sb", "Ga", "Sb", "Ga", "Sb", "Ga", "Sb", "Ga", "Sb", "Ga", "Sb", "Ga", "Sb", "Ga", "Sb", "Ga", "Sb", "Ga", "Sb", "Ga", "Sb", "Ga", "Sb", "Ga", "Sb", "Ga", "Sb", "Ga", "Sb", "Ga", "Sb"], "cell": [[12.2667, -9.2, -9.2], [12.2667, -9.2, 9.2], [-12.2667, -9.2, 9.2]], "positions": [[18.34, -12.22, -0.05], [17.07, -10.58, -1.69], [18.4, -15.33, 3.06], [16.88, -13.8, 1.52], [18.4, -18.4, 6.13], [16.87, -16.87, 4.6], [21.47, -15.33, 6.13], [19.93, -13.8, 4.6], [18.38, -21.48, 9.18], [16.86, -19.93, 7.65], [12.29, -9.2, -3.07], [10.73, -7.67, -4.6], [12.3, -12.25, -0.02], [10.75, -10.73, -1.54], [15.42, -9.24, -0.08], [13.83, -7.67, -1.55], [12.31, -15.42, 3.02], [10.74, -13.8, 1.5], [15.35, -12.26, 3.05], [13.84, -10.72, 1.5], [12.25, -18.42, 6.16], [10.68, -16.93, 4.61], [15.35, -15.35, 6.15], [13.82, -13.81, 4.6], [18.4, -12.26, 6.13], [16.86, -10.73, 4.6], [12.25, -21.46, 9.19], [10.69, -19.93, 7.67], [15.33, -18.4, 9.2], [13.8, -16.88, 7.67], [18.41, -15.33, 9.21], [16.88, -13.8, 7.67], [12.27, -24.54, 12.27], [10.74, -23.0, 10.74], [9.21, -9.19, -0.02], [7.66, -7.66, -1.54], [6.02, -15.42, 3.1], [4.6, -13.8, 1.53], [9.12, -12.22, 3.01], [7.61, -10.69, 1.48], [12.29, -9.19, 3.03], [10.73, -7.67, 1.52], [9.0, -15.5, 6.28], [4.79, -17.04, 4.77], [10.64, -13.88, 4.67], [7.59, -13.83, 4.6], [12.31, -12.21, 6.2], [10.73, -10.7, 4.59], [15.34, -9.18, 6.13], [13.78, -7.66, 4.6], [9.11, -18.36, 9.15], [7.35, -17.13, 7.55], [12.28, -15.36, 9.23], [10.71, -13.83, 7.71], [15.37, -12.27, 9.23], [13.85, -10.7, 7.72], [9.19, -21.47, 12.26], [7.66, -19.95, 10.72], [12.25, -18.42, 12.25], [10.7, -16.89, 10.71], [3.06, -12.28, 3.06], [1.53, -10.74, 1.53], [6.11, -9.19, 3.08], [4.59, -7.66, 1.54], [9.2, -6.13, 3.07], [7.67, -4.59, 1.54], [3.15, -15.4, 6.08], [1.56, -13.83, 4.61], [6.1, -12.27, 6.17], [4.59, -10.74, 4.61], [9.19, -9.18, 6.15], [7.65, -7.65, 4.6], [6.19, -15.39, 9.17], [4.6, -13.84, 7.69], [9.19, -12.25, 9.23], [7.67, -10.73, 7.67], [12.28, -9.18, 9.23], [10.74, -7.66, 7.68], [6.13, -18.41, 12.24], [4.59, -16.86, 10.73], [9.21, -15.34, 12.27], [7.67, -13.82, 10.73], [12.28, -12.26, 12.28], [10.74, -10.73, 10.75], [9.2, -18.4, 15.33], [7.65, -16.88, 13.79], [3.06, -6.13, 3.08], [1.54, -4.6, 1.54], [6.2, -3.03, 3.12], [4.61, -1.54, 1.57], [0.02, -12.28, 6.13], [-1.53, -10.74, 4.6], [3.05, -9.19, 6.13], [1.51, -7.67, 4.59], [6.13, -6.1, 6.13], [4.6, -4.58, 4.59], [0.02, -15.34, 9.19], [-1.52, -13.81, 7.66], [3.07, -12.28, 9.2], [1.53, -10.75, 7.67], [6.13, -9.2, 9.2], [4.61, -7.66, 7.65], [9.19, -6.12, 9.2], [7.67, -4.57, 7.67], [3.06, -15.34, 12.27], [1.53, -13.8, 10.74], [6.14, -12.29, 12.27], [4.62, -10.75, 10.73], [9.2, -9.2, 12.27], [7.66, -7.66, 10.73], [6.13, -15.34, 15.33], [4.6, -13.81, 13.8], [9.21, -12.26, 15.33], [7.67, -10.74, 13.8], [6.12, -18.41, 18.41], [4.6, -16.86, 16.87], [3.15, 0.05, 3.14], [1.56, 1.53, 1.57], [0.01, -6.12, 6.14], [-1.53, -4.6, 4.6], [3.15, -3.0, 6.18], [1.56, -1.53, 4.61], [-3.06, -12.27, 9.2], [-4.6, -10.74, 7.67], [-0.02, -9.22, 9.19], [-1.53, -7.67, 7.66], [3.08, -6.13, 9.19], [1.57, -4.58, 7.66], [-0.02, -12.27, 12.27], [-1.57, -10.73, 10.75], [3.08, -9.23, 12.28], [1.58, -7.73, 10.69], [-0.02, -15.32, 15.34], [-1.56, -13.78, 13.81], [3.06, -12.27, 15.33], [1.52, -10.74, 13.8], [3.05, -15.33, 18.4], [1.52, -13.8, 16.86], [-3.09, -6.15, 9.19], [-4.6, -4.6, 7.66], [-3.2, -9.28, 12.32], [-4.62, -7.67, 10.75], [-3.15, -12.2, 15.27], [-4.82, -10.58, 13.97]]}}, "run_times": ["r²SCAN relaxation of the crystal's own cell in VASP (2 atoms): 38 s on 16 vCPUs (AMD EPYC).", "r²SCAN relaxation in VASP (144 atoms): 487 s on 32 vCPUs (AMD EPYC).", "a leg of a r²SCAN trajectory in VASP, 12 runs (144 atoms): 286 to 3,660 s each on 32 vCPUs (AMD EPYC, Intel Xeon).", "r²SCAN relaxation after a trajectory, in VASP, 2 runs (144 atoms): 558 to 613 s each on 32 vCPUs (AMD EPYC, Intel Xeon).", "single points in VASP (r²SCAN, PBEsol, RPBE), 3 runs (144 atoms): 171 to 209 s each on 32 vCPUs (AMD EPYC).", "single point in VASP (r²SCAN), 4 runs (144 atoms): 283 to 583 s each on 32 vCPUs (AMD EPYC, Intel Xeon).", "single points in VASP (r²SCAN, HSE06), 3 runs (144 atoms): 1,754 to 2,683 s each on 32 vCPUs (AMD EPYC, Intel Xeon).", "r²SCAN single point in VASP, with Bader's charges by critic2 (144 atoms): 167 s on 32 vCPUs (Intel Xeon)."]}